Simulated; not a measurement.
{"formula": "SrPdBi3", "space_group": "Pmn2_1", "property": "plasma frequency and Fermi velocity", "method": {"name": "r²SCAN+rVV10", "program": "The DFT code and BoltzTraP2 26.3.1", "known_error": "In our tests on 28 metals, its plasma frequencies missed the measured ones by 13% in the median and were mostly too high, most of all in the magnets Fe and FeSn, at 1.7 and 2.6 times the measured."}, "notes": ["BoltzTraP2 interpolated the bands from 2110 irreducible k-points. The sums over the Fermi surface are at 300 K, without spin–orbit coupling. The plasma frequency is Drude's, unscreened. All electrons are taken to have one mean free path λ, which isn't calculated. Correlations that make electrons heavier are left out."], "values": {"plasma_frequency_eV": 3.65, "rms_fermi_velocity_1e5_m_per_s": 5.54, "resistivity_times_mean_free_path_1e-16_ohm_m2": 23.2, "lowest_plasma_frequency_eV": 3.51, "highest_plasma_frequency_eV": 3.84, "resistivity_times_mean_free_path_along_best_axis_1e-16_ohm_m2": 21.8, "resistivity_times_mean_free_path_along_worst_axis_1e-16_ohm_m2": 24.9}, "structure": {"cell": {"a": 7.043, "b": 6.413, "c": 6.556}, "sites": [["Sr", "2a", 0, 0.1675, 0], ["Pd", "2a", 0, 0.6028, 0.2607], ["Bi", "2a", 0, 0.8952, 0.5621], ["Bi", "4b", 0.2424, 0.3182, 0.4557]], "relaxed_in": "r²SCAN+rVV10", "starting_structure": "a calculated one from the Alexandria database"}, "ground_state": {"method": "r²SCAN+rVV10", "program": "dft", "energy_above_hull_meV_per_atom": 75, "magnetic_order": "none"}, "notes_on_the_results": {"notes": ["The plasma frequency is 3.84 eV along c, 3.61 along a and 3.51 along b, with a root mean square of 3.65. On their own k-mesh, these sums have 0.49 states per eV and atom at the Fermi level.", "The resistivity times λ is 21.8 × 10⁻¹⁶ Ω m² along c, 23.1 along a and 24.9 along b, with a harmonic mean of 23.2."]}, "run_times": {"this_property": ["r²SCAN+rVV10 single point with band energies, 10 runs (10 atoms, 150 k-points): from 19 s (bands at 54 k-points) to 1.7 min (bands at 320 k-points) on 16 vCPUs, summing to 7.8 min.", "BoltzTraP2, band interpolation and Boltzmann transport, 5 runs (10 atoms, 6 bands): from 3 s (54 irreducible k-points) to 22 s (2,110 irreducible k-points) on 4 vCPUs (AMD EPYC), summing to 40 s.", "Together these used 2.1 vCPU-hours."]}}